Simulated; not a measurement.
{"formula": "HfTe4", "space_group": "P4/mcc", "property": "phonon-limited electrical resistivity", "method": {"name": "Harmonic phonons and their coupling to the electrons by linear response in r²SCAN, without spin–orbit coupling, and then the Boltzmann equation, whose result our own script scales to the converged plasma energy", "program": "dft", "known_error": "In our tests it gave 0.35 to 1.6 times the measured resistivities of 37 compounds, and typically 0.85 times."}, "notes": ["The mesh of phonons stands for a supercell 12 Å wide. The electrons' smearing of 0.4 eV, with which the phonons were calculated, can hide a weak charge-density wave. For the sums over the Fermi surface, the phonons and their coupling were interpolated onto a much denser mesh.", "The resistivity that is given without an axis is the inverse of the conductivity's mean over directions, the mean free path is a mean too, and the plasma energy a root mean square.", "In our tests on 20 superconductors, λ in r²SCAN was typically 1.5 times the value inferred from experiment."], "caution": "Some of these results are doubtful; see the notes after them.", "structure": {"cell": {"a": 6.577, "c": 7.235}, "sites": [["Hf", "2a", 0, 0, 0.25], ["Te", "8m", 0.1396, 0.331, 0]], "relaxed_in": "r²SCAN+rVV10", "starting_structure": "a calculated one, made by putting other elements into a structure from the Materials Project or the Crystallography Open Database and relaxing it with the learned potential PET-OMat"}, "values": {"resistivity_300K_microohm_cm": 79, "resistivity_by_axis_300K_microohm_cm": {"a": 65, "c": 140}, "resistivity_rise_300K_percent_per_K": 0.34, "resistivity_77K_microohm_cm": 17, "resistivity_of_8nm_wire_along_best_of_three_axes_300K_microohm_cm": 170, "current_weighted_mean_free_path_300K_nm": 12, "drude_lifetime_300K_fs": 21, "electronic_thermal_conductivity_by_wiedemann_franz_300K_W_per_m_K": 9.3, "plasma_energy_eV": 1.7, "plasma_energy_by_axis_eV": {"a": 1.9, "c": 1.2}, "root_mean_square_fermi_speed_1e6_m_per_s": 0.55, "states_of_both_spins_at_fermi_level_per_eV_per_atom": 0.12, "electron_phonon_coupling_lambda": 0.17, "transport_electron_phonon_coupling": 0.19, "phonon_energy_below_which_half_of_the_transport_coupling_lies_meV": 8.6, "phonon_energy_below_which_half_of_the_resistivity_at_77K_lies_meV": 7.7}, "ground_state": {"method": "r²SCAN+rVV10", "program": "dft", "energy_above_hull_meV_per_atom": 20, "magnetic_order": "none"}, "notes_on_the_results": {"notes": ["The values aren't for the structure given, but for the one to which it relaxes again in r²SCAN without dispersion forces, where its volume is 3.3% larger.", "The density of states is averaged over much less than 0.1 eV, and a mean over that range differs from it.", "In μΩ cm, the resistivity is 1207 times the transport coupling, λ_tr, over the square of the plasma energy in eV, times 0.98 for how fully 300 K excites the phonons, and times 1.03 for the rest: the current favours the states that scatter least, and the bands change within kT of the Fermi level. The rise with temperature and the value at 77 K are by Ziman's formula, which at 77 K lay 10 to 80% above the full Boltzmann equation in our tests.", "The wire is a square one along a, the best of three directions at right angles, whose walls scatter every electron diffusely. Wires in other directions may differ: in our two tests on cubic metals, they gave up to 7% more in NiAl, and about twice as much in ReO₃.", "The mean free path isn't scaled to the converged plasma energy, and its convergence with the mesh for the Fermi surface wasn't checked. With an eighth of the points on the mesh for the Fermi surface, the resistivity comes out 3% lower, and changes by up to 3% along single directions, and the wire's differs by 1%. The full mesh's density of states is within 3% of the converged one. The phonons' own mesh wasn't refined. At q = (0, 0, 0.5), q = (0.5, 0, 0) and q = (0.5, 0.5, 0.5) in the reciprocal axes of the cell that is given, where a distortion would double the primitive cell, the phonons are merely interpolated, so an instability there could be missed."]}, "run_times": {"this_property": ["r²SCAN single point, 2 runs (10 atoms): 8 s (36 k-points) and 36 s (288 k-points) on 4 vCPUs (Intel Xeon).", "r²SCAN relaxation (10 atoms, 128 k-points, 6 steps): 36 s on 4 vCPUs (Intel Xeon 6975P-C).", "r²SCAN DFPT electron–phonon coupling with its ground state, Boltzmann resistivity and Eliashberg equations (10 atoms, 108 k-points, 4-point q-mesh, 2,048-point fine k- and q-mesh): 39 min on 60 vCPUs (Intel Xeon).", "Together these used 39 vCPU-hours."]}}